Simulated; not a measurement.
{"formula": "Lu2Sn2O7", "space_group": "Fd-3m", "property": "lattice thermal conductivity", "of": {"temperature_K": 600}, "method": {"name": "the phonons' Boltzmann equation with three-phonon, four-phonon and isotope scattering, and wave-like tunnelling between branches, on forces from r²SCAN", "program": "The DFT code, phono3py 4.13 and FourPhonon 1.3, with our own scripts for the force constants", "known_error": "In our tests near 300 K, some in PBEsol, crystals that were too anharmonic for this method or had imaginary modes came out at 0.3 to 4 times the measured value."}, "notes": ["The crystal is taken as perfectly ordered, and any mixing of its elements on one kind of site, as in a solid solution, would usually lower the conductivity, and greatly if their masses differ widely.", "Wavevectors q are in the reciprocal axes of the conventional cell.", "The values leave out spin–orbit coupling.", "The remaining notes are on the crystal's structure and ground state.", "The gap in r²SCAN is typically 20 to 30% too narrow, by our tests."], "caution": "Some of these results are doubtful; see the notes after them.", "values": {"conductivity_W_per_m_K": null}, "structure": {"origin_choice": 2, "cell": {"a": 10.3}, "sites": [["Lu", "16c", 0, 0, 0], ["Sn", "16d", 0.5, 0.5, 0.5], ["O", "8a", 0.125, 0.125, 0.125], ["O", "48f", 0.4098, 0.125, 0.125]], "relaxed_in": "r²SCAN", "starting_structure": "a calculated one from the Materials Project"}, "ground_state": {"method": "r²SCAN", "program": "dft", "energy_above_hull_meV_per_atom": 0, "magnetic_order": "none"}, "notes_on_the_results": {"notes": ["The conductivity isn't settled, since at 600 K the calculated widths of its phonons are on average 10.9% of their frequencies, and we trust this perturbation theory only up to 8%. The fitted force constants give no imaginary phonon.", "The solution itself came to 1.54 W/(m K), as a mean over directions. That and the figures below may be far off, and count as no values. In our tests, crystals that were too anharmonic mostly came out at 0.4 to 0.9 times their measured conductivities, but CuI at 4 times. The force constants were fitted to the forces in 32 randomly displaced supercells, with Born charges found by perturbation theory with r²SCAN.", "The heat capacity is 3.10 MJ/(m³ K). In displacements as large as classical thermal motion's, the cubic forces are 19% of the harmonic ones. The strongest bonds set that figure, which says little of a loosely held atom. Over all the modes, most of which carry little heat, the phonons' widths are on average 10.9% of their frequencies. Four-phonon collisions make 25% of the scattering of those that carry the heat.", "Half of the heat is carried by phonons below 57 cm⁻¹, and nine tenths below 424, in a spectrum that reaches 783. Half is carried by free paths of over 4.2 nm, in modes that hold 0.45% of the heat capacity. Half is carried by phonons that are faster than 3.0 km/s, and half by those that live longer than 1.5 ps. These medians follow whichever modes still carry the heat, so more scattering can raise them.", "By frequency, in steps of 100 cm⁻¹ from zero, the shares of the heat are 64, 14, 8, 4, 2, 1 and 6%, with 3% above 700. By branch, counted from the lowest at each wavevector, the first 6 carry 23, 25, 3, 1, 1 and 10%, and the other 60 together 38%.", "These are the 8 modes with the largest shares of the heat on this mesh of 343 wavevectors, each with its number of equivalent wavevectors, its frequency, speed and lifetime, and their joint share: branch 2 at q = (1/7, 1/7, 1/7), ×8, 28 cm⁻¹, 3.3 km/s, 16 ps, 14.4%; branch 1 at q = (1/7, 1/7, 1/7), ×8, 28 cm⁻¹, 3.3 km/s, 16 ps, 14.4%; branch 6 at q = (2/7, 0, 0), ×6, 57 cm⁻¹, 5.6 km/s, 2.2 ps, 4.0%; branch 1 at q = (2/7, 0, 0), ×6, 30 cm⁻¹, 3.0 km/s, 6.5 ps, 3.5%; branch 2 at q = (2/7, 0, 0), ×6, 30 cm⁻¹, 3.0 km/s, 6.5 ps, 3.5%; branch 1 at q = (2/7, 2/7, 0), ×12, 42 cm⁻¹, 3.0 km/s, 3.8 ps, 3.2%; branch 2 at q = (2/7, 2/7, 0), ×12, 44 cm⁻¹, 2.5 km/s, 4.9 ps, 2.9%; branch 2 at q = (3/7, 1/7, 1/7), ×24, 49 cm⁻¹, 2.5 km/s, 2.6 ps, 2.8%. The modes nearest Γ also stand for the longer waves that the mesh misses, so their shares, and those of the lowest frequencies, depend on the mesh. The four-phonon rates are sampled at random, so the lifetime and share of a mode that is scattered mostly that way can be far off.", "It would be 30% higher without four-phonon scattering, the same with one isotope of each element, and the same by relaxation times. Tunnelling between modes gives 50% of it, or 0.76 W/(m K), which is left out of the shares of the heat above. Tunnelling isn't calculated again for any figure in grains, with one isotope or without four-phonon scattering. Our own correction for the longest sound waves, which phono3py's mesh samples poorly, gives 9% of the conductivity. In grains of 100 nm, whose walls scatter every phonon, it is 1.42 W/(m K), or 92% as much.", "At 600 K its phonons are strongly damped. Heat then also shifts their frequencies, which is left out, and can change the value by a third or more.", "A separate calculation of its harmonic spectrum, by frozen waves, found no imaginary mode at its own wavevectors."]}, "run_times": {"this_property": ["Drawing of randomly displaced supercells: 2 s on 4 vCPUs (AMD EPYC).", "r²SCAN single point, 24 runs: from 16 s (110 atoms, 2 k-points) to 2.5 min (110 atoms, 2×2×2 k-mesh) on 16 vCPUs, summing to 20 min.", "r²SCAN single point, 12 runs: from 43 s (66 atoms, 4 k-points) to 1.7 min (88 atoms, 2 k-points) on 4 vCPUs, summing to 14 min.", "r²SCAN DFPT permittivity and Born charges with their ground state (22 atoms, 4×4×4 k-mesh, 4×4×4 k-mesh for the field's response in a reduced basis): 3.4 min on 16 vCPUs (AMD EPYC).", "phono3py and FourPhonon, phonon Boltzmann transport with three-phonon scattering and randomly sampled four-phonon processes, after a fit of force constants to given forces (22 atoms, 343 three-phonon q-points): 90 s on 16 vCPUs (AMD EPYC).", "Together these used 7.6 vCPU-hours."]}}